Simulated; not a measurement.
{"formula": "Gd2Au2Sn", "space_group": "P4/mbm", "property": "Mössbauer parameters", "of": {"nucleus": "197Au"}, "method": {"name": "r²SCAN", "program": "dft", "known_error": "Those of linear gold(I) were 11 to 38% too small, and those of square-planar gold(III) up to 1.9 mm/s off, most of all where the measured one is near zero. These runs use the DFT code's usual PAW data, as the ground state did."}, "notes": ["The hyperfine field rests on the calculated magnetic order, leaves out its orbital and dipolar parts, which can be as large, and isn't given as a value. It has hardly been tested at this nucleus, and may be several times off.", "Spin–orbit coupling is left out, which can move the gradients at and beside Gd, Au and Sn. In our tests it moved some heavy elements' by next to nothing, and Bi's in Bi₂Se₃ by over half.", "The gradients are those of the magnetic state, whose order, uneven filling of the orbitals or slight distortion can give a site a gradient or an asymmetry that the structure's symmetry forbids.", "Where the asymmetry is near 1, the signs and Vzz's axis say little.", "The line was fitted to shifts from −1.47 to +2.45 mm/s, so one outside that range may be further off.", "The remaining notes are on the crystal's structure and ground state.", "r²SCAN can choose the wrong magnetic order in a metal."], "caution": "The crystal's structure or ground state is in some doubt; see the notes after the results.", "structure": {"cell": {"a": 7.917, "c": 3.83}, "sites": [["Gd", "4g", 0.1717, 0.6717, 0], ["Au", "4h", 0.3736, 0.8736, 0.5], ["Sn", "2b", 0, 0, 0.5]], "relaxed_in": "r²SCAN", "starting_structure": "a calculated one from the Materials Project"}, "values": {"sites": {"Au": {"isomer_shift_mm_per_s": null, "quadrupole_splitting_mm_per_s": 1.71, "Vzz_1e21_V_per_m2": 14.0, "asymmetry": 1.0, "contact_hyperfine_field_T": null}}}, "ground_state": {"method": "r²SCAN", "program": "dft", "energy_above_hull_meV_per_atom": 35, "magnetic_order": "antiferromagnetic"}, "notes_on_the_results": {"notes": ["The parameters are for atoms at rest. Velocities are for the γ ray of 77.3 keV. The splitting has the sign of eQVzz, for the ground level's tabulated quadrupole moment Q of +547 mb (Stone, IAEA, INDC(NDS)-0833, 2021).", "At Au the isomer shift comes out as +6.21 mm/s.", "At Au the asymmetry is so near 1 that the quadrupole splitting and Vzz have no sign.", "At Au the calculation gives a contact hyperfine field of zero.", "By Löwdin's projections in the DFT code, Au's d orbitals hold 9.57 electrons, and dxy + dx²−y² − (dxz + dyz)/2 − dz² is +0.01, with z along the axis of Vzz. These counts move charge from anions to cations, so they compare only between sites with like neighbours, and to about 0.03 electron. A positive imbalance makes Vzz more positive, but uneven p orbitals, which aren't counted, often outweigh it.", "The isomer shift is against a source in Pt, from the density at the nucleus by a straight line that is fitted to the measured shifts of 12 sites. It misses those by nearly a fifth of their range, so the shift isn't given as a value.", "The remaining notes are on the crystal's structure and ground state.", "In its magnetic order, a distortion shifts atoms by up to 0.01 Å, which is averaged out in the structure that is given."]}, "run_times": {"this_property": ["r²SCAN single point with electric field gradients (20 atoms, 384 k-points, spin-polarised): 3.8 min on 16 vCPUs (Intel Xeon).", "r²SCAN single point with electric field gradients on a coarser k-mesh as a check (20 atoms, 256 k-points, spin-polarised): 3.3 min on 16 vCPUs (Intel Xeon).", "r²SCAN single point (20 atoms, 256 k-points, spin-polarised): 92 s on 16 vCPUs (AMD EPYC).", "Together these used 2.3 vCPU-hours."]}}